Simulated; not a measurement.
{"formula": "MgNbRu2", "space_group": "P4/mmm", "property": "Bader charges", "method": {"name": "r²SCAN, with Bader's analysis of the density", "program": "our DFT code", "known_error": "In our tests on over 100 crystals, our DFT code's and VASP's mean charges of an element differed by 0.01 e in the median, and by about 0.3 e at most, in perchlorates, where our DFT code's match a calculation with all the electrons."}, "notes": ["A Bader charge is not an oxidation state: in a salt it's usually smaller, and in an alloy it also counts how the atoms share the space.", "Our own script averages the atoms' charges, and gives any maximum of the density on a bond between two like atoms of a non-metal or metalloid to those atoms.", "Electrons between the atoms, as in an electride, count as an atom's unless the density has a maximum there."], "structure": {"cell": {"a": 4.376, "c": 3.151}, "sites": [["Mg", "1a", 0, 0, 0], ["Nb", "1c", 0.5, 0.5, 0], ["Ru", "2e", 0, 0.5, 0.5]], "relaxed_in": "r²SCAN", "starting_structure": "a calculated one from the Open Quantum Materials Database"}, "values": {"mean_charges_e": {"Mg": 1.59, "Nb": 1.14, "Ru": -1.37}, "mean_basin_volumes_Å3": {"Mg": 4.9, "Nb": 13.4, "Ru": 21.1}}, "ground_state": {"method": "r²SCAN", "program": "our DFT code", "energy_above_hull_meV_per_atom": 54, "magnetic_order": "none"}, "notes_on_the_results": {"notes": ["The remaining notes are on the crystal's structure and ground state.", "The crystal lies 54 meV per atom above another structure of this formula, one from OQMD in space group P4/mmm too but with its atoms arranged differently."]}, "run_times": {"this_property": ["Our DFT code, r²SCAN single point with Bader charges (4 atoms, 3,388 k-points): 27 s on 4 vCPUs (Intel Xeon)."]}}